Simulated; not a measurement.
{"formula": "YAl", "space_group": "Pbcm", "property": "relaxed structure and formation energy", "method": {"name": "r²SCAN", "program": "dft", "known_error": "On alloys and other crystals with few anions or none in our tests, it missed measured formation enthalpies by 0.05 eV per atom and volumes by 1.5% on average. Its competing phases and elements may have used any of our builds. Put on one zero, their energies agreed within 0.13 meV per atom in nine of ten, but about one magnetic run in fifty ended in another state."}, "notes": ["A learned potential took the relaxation's first steps, and DFT finished it. No distortion of lower symmetry was looked for, except any that an order of spins or orbitals brings, so the crystal may be unstable against one.", "The hull is built from a list of measured and predicted phases of these elements, in the same method. Most of those were relaxed by a learned potential and then loosely by DFT, which in a few left the potential's cell as it was.", "In our tests the cohesive energies of 22 transition metals missed by 0.4 eV per atom on average, and a compound carries its elements' errors in proportion.", "The states at the Fermi level are averaged over about 0.1 eV.", "A label such as Y1 counts that element's sites, in the structure's order.", "The formation energy is relative to hcp Y (ferromagnetic in r²SCAN, unlike the real metal; the moments lower that metal by about 40 meV per Y atom) and fcc Al."], "structure": {"cell": {"a": 5.846, "b": 11.43, "c": 5.638}, "sites": [["Y", "4d", 0.0997, 0.1666, 0.25], ["Y", "4d", 0.3368, 0.4841, 0.25], ["Al", "4c", 0.5685, 0.25, 0], ["Al", "4d", 0.1631, 0.9004, 0.25]], "relaxed_in": "r²SCAN", "before_relaxation": {"source": "a calculated one from the Alexandria database", "space_group": "Pbcm", "cell": {"a": 5.863, "b": 11.459, "c": 5.631}, "sites": [["Y", "4d", 0.1013, 0.1676, 0.25], ["Y", "4d", 0.3388, 0.4833, 0.25], ["Al", "4c", 0.5703, 0.25, 0], ["Al", "4d", 0.1604, 0.9016, 0.25]]}}, "values": {"formation_energy_eV_per_atom": -0.479, "energy_above_hull_meV_per_atom": 0, "cohesive_energy_eV_per_atom": 4.34, "band_gap_eV": 0.0, "states_at_fermi_level_per_eV_per_atom": 0.58, "unenhanced_sommerfeld_coefficient_mJ_per_K2_per_mol_of_atoms": 1.36, "density_g_per_cm3": 4.09, "volume_Å3_per_atom": 23.54, "magnetic_order": "none", "dimensions_of_bonding": 3, "is_polar": false, "nearest_neighbours_Å": {"Al–Al": 2.72, "Y–Al": 3.07}, "neighbours": {"Y1": "8 Al at 3.07 to 3.54 Å and 5 Y (1 at 3.30, 2 at 3.40 and 2 at 3.58 Å)", "Y2": "8 Al at 3.07 to 3.40 Å and 5 Y (1 at 3.30, 2 at 3.42 and 2 at 3.58 Å)", "Al1": "4 Al (2 at 2.72 and 2 at 2.82 Å) and 8 Y at 3.23 to 3.54 Å [icosahedron]", "Al2": "2 Al at 2.72 Å (62° apart) and 8 Y at 3.07 to 3.30 Å"}, "lowest_mixture_of_other_formulas": [{"formula": "Y3Al2", "space_group": "I4/mcm", "share_of_atoms": 0.625, "formation_energy_eV_per_atom": -0.4, "structure_is_by_analogy": true}, {"formula": "YAl2", "space_group": "Fd-3m", "share_of_atoms": 0.375, "formation_energy_eV_per_atom": -0.581, "structure_is_from": "the Materials Project"}], "energy_above_that_mixture_meV_per_atom": -11}, "measured": ["Measured on YAl (Cmcm): density 3.921 g/cm³ (X-ray density)."], "notes_on_the_results": {"notes": ["Another structure of this formula, one from the Materials Project in space group Cmcm, lies 10 meV per atom above the crystal.", "The relaxed crystal is itself among the listed phases, one built by analogy with a form of TbAl.", "No lower state came from starting with parallel or opposed spins. The first, coarse run had moments, which died in the relaxation."]}, "run_times": {"relaxation_and_ground_state": ["The learned potential PET-MAD, first guess at the structure, which DFT may not use (16 atoms): 12 s on 4 vCPUs (AMD EPYC).", "r²SCAN single point, 2 runs (16 atoms): 15 s (100 k-points, light settings) and 38 s (24 k-points, spin-polarised) on 4 vCPUs (Intel Xeon).", "r²SCAN single point, 9 runs (16 atoms): from 6 s (216 k-points) to 21 s (100 k-points, spin-polarised, light settings) on 16 vCPUs, summing to 98 s.", "r²SCAN relaxation, 2 runs (16 atoms, 100 k-points, spin-polarised, 5 steps): 20 to 44 s each on 16 vCPUs.", "r²SCAN single point with band energies (16 atoms, 144 k-points, bands at 107 k-points): 8 s on 16 vCPUs (AMD EPYC).", "Together these used 50 vCPU-minutes."]}}